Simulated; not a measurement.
{"material": "amorphous SiO₂/largely crystalline HfO₂ with an oxide layer of 50% Gd and 50% Ti", "family": "dipole layers between amorphous silica and largely crystalline hafnia", "design": {"dopant": "Gd", "codopant": "Ti", "share": 50}, "added_cations_1e14_per_cm2": {"Gd": 3.63, "Ti": 3.63}, "method": "Learned potentials made this structure. NEP89 quenched the two films, and PET-MAD relaxed them, and then, with every mass set to 25 u, melted the middle of the stack at 5000 K, held it at 3200 K for 4.5 ps, cooled it to 1400 K in 9 ps and then to 100 K, and relaxed it. r²SCAN in VASP at 420 eV (PAW, Γ point, dipole correction) then relaxed it for up to 12 steps, towards 0.12 eV/Å. Atoms tagged 0 stayed where the potentials put them, and those tagged 2 moved as one body. A threshold shift is the vacuum step of a blank, which is the same stack with a layer of HfO₂, less this stack's. The learned potential is poor for open 4f shells, so it melted Y in place of Gd, and only the DFT relaxation tells the two apart. There Gd is trivalent, with its 4f electrons held in the core, so their levels are left out of the gap. Our DFT code has no PAW file of Eu, Gd or Yb with 4f in the core, so VASP calculated these cells. The undoped ones are our DFT code's.", "check_against_measurements": "This method missed its check: for six elements, differences between mean shifts were 0.32 V off, where 0.25 was allowed and predicting no change gives 0.44. That supports a large change's direction, and not its size. The other quantities are unchecked. Measured with Gd alone, in other stacks: about −0.35 V from a cap of unknown dose, though +0.11 V without the gate's silicon overlayer (Caraveo-Frescas et al., Applied Physics Letters, 2012). Measured with Ti alone, in other stacks: about +0.25 V for 1 nm of its oxide (Maeng et al., Applied Physics Letters 96, 082905, 2010).", "limits": "There is no silicon channel, gate metal or fixed charge, and the layer was put at the interface by hand. The potentials have no explicit long-range electrostatics. PET-MAD's energies favour large dipoles more than r²SCAN's do, so it probably exaggerates differences between layers. The slab's free faces can set its gap. The melt's height is fixed by an assumed volume for each oxide, which the added thickness mostly repeats.", "note": "This is one small glass. Its step scatters from glass to glass by 0.6 to 1.2 V, depending on the layer, so only the mean of many is a prediction. A state's shares are of its weight inside VASP's PAW spheres, and another division would give other shares.", "zero_of_the_shifts": "The blank only adds HfO₂ to HfO₂, which should shift nothing, yet its vacuum step lies 0.26 ± 0.05 V from that of the stack with no layer, for an unknown cause. So the zero of these shifts is unsure by about that much, and those from the blank were mostly more negative than the measured ones.", "threshold_shift_of_all_cells_V": {"mean": -0.309, "standard_error": 0.072, "cells": 126, "mean_from_the_stack_with_no_layer": -0.04}, "r2SCAN": {"vacuum_step_hafnia_less_silica_eV": -1.499, "slab_gap_eV": 3.466, "highest_filled_state_shares": {"O": 0.93, "Si": 0.0, "Hf": 0.07, "Gd": 0.0, "Ti": 0.0}, "lowest_empty_state_shares": {"O": 0.09, "Si": 0.01, "Hf": 0.02, "Gd": 0.02, "Ti": 0.85}, "threshold_shift_V": -0.146, "largest_force_left_eV_per_angstrom": 0.394, "dopants": {"Gd": {"effective_coordination_number": 5.08, "oxygen_bond_angstrom": 2.296, "share_of_its_oxygens_on_Si": 0.28, "share_of_its_oxygens_on_Hf": 0.5}, "Ti": {"effective_coordination_number": 4.13, "oxygen_bond_angstrom": 1.847, "share_of_its_oxygens_on_Si": 0.39, "share_of_its_oxygens_on_Hf": 0.44}}, "Si_O_Si_bridges": 43, "oxygens_on_one_Si": 10, "O_O_bonds": 0}, "structure_from_the_learned_potentials": {"cell_angstrom": [10.5, 10.5, 29.0], "elements": "O Si Si O O Si Si O O Si O O Si O O O O O Si O O O O O O O O O Si O O Si O O O Si Si O O O Si O O O Si O O Si O O Si Si Si O Si O O O O Si O O Si Si Si O Si Si O O O O O O Hf O Hf Hf O O O O Hf Hf O Hf O O O O O O Hf Hf O O Hf Hf O O Hf O O Hf Hf O O O O Hf Hf O O Hf O O Hf O O O O O Hf O O Hf O Hf O Hf O O O O Hf O O O Hf O O O O Hf O Gd O Ti O Gd O O O O O O O O Ti Ti Gd Ti Gd O O O", "tags": "0111010000010110100011110101010100000000111101111010001110010101110110011122112221212211122212112211221222211112112111221212121112222212112211211111111111111111111111", "positions_angstrom": [[0.079, 10.281, 7.737], [8.793, 4.464, 12.917], [10.186, 0.032, 13.721], [0.88, 3.803, 9.915], [1.404, 2.57, 7.533], [6.879, 3.767, 9.028], [5.028, 10.358, 7.102], [2.867, 2.865, 5.423], [10.083, 4.404, 7.757], [9.795, 4.608, 6.146], [2.537, 8.238, 8.506], [7.449, 4.395, 12.012], [1.362, 2.436, 5.912], [0.497, 4.286, 15.486], [6.31, 2.274, 12.976], [9.0, 10.304, 5.578], [7.818, 6.998, 10.734], [5.268, 10.115, 8.681], [1.043, 3.939, 8.333], [8.203, 4.44, 5.794], [8.962, 9.052, 9.193], [10.081, 4.764, 11.987], [8.829, 3.049, 13.832], [2.159, 0.782, 10.598], [4.459, 1.349, 6.798], [5.157, 8.057, 13.901], [0.972, 0.906, 5.522], [7.034, 7.454, 8.571], [0.024, 10.211, 6.1], [0.927, 6.469, 10.246], [4.045, 9.175, 6.569], [6.225, 3.351, 11.782], [6.815, 3.069, 7.577], [0.403, 8.743, 5.579], [2.076, 5.134, 7.938], [9.358, 0.05, 8.79], [3.682, 5.298, 8.16], [0.218, 3.483, 5.385], [10.279, 6.094, 5.696], [7.656, 1.917, 5.459], [7.267, 6.081, 9.457], [3.13, 9.216, 12.763], [8.64, 5.648, 14.004], [4.787, 4.112, 11.809], [0.621, 7.326, 6.319], [3.631, 5.488, 9.814], [4.796, 0.536, 11.221], [5.366, 9.856, 10.298], [6.959, 9.616, 10.509], [2.228, 7.192, 6.108], [4.306, 8.109, 12.509], [4.264, 2.882, 6.269], [7.805, 0.562, 6.323], [8.265, 0.832, 7.868], [0.743, 0.049, 10.756], [6.5, 2.776, 10.25], [8.201, 4.739, 9.29], [6.435, 10.212, 6.319], [4.238, 3.925, 7.527], [3.672, 5.217, 11.399], [4.31, 6.599, 7.407], [0.809, 9.014, 10.225], [3.308, 7.849, 7.117], [0.842, 5.012, 11.007], [1.115, 7.764, 9.228], [9.969, 0.813, 10.06], [7.058, 3.302, 6.007], [7.678, 8.364, 9.806], [5.941, 5.14, 9.171], [5.545, 3.432, 5.39], [0.199, 7.421, 7.903], [0.547, 0.143, 12.357], [1.698, 7.316, 19.74], [4.391, 3.84, 19.902], [4.158, 3.879, 22.089], [0.276, 3.882, 23.564], [3.322, 7.238, 18.339], [0.659, 9.135, 19.503], [5.574, 5.634, 21.606], [3.044, 5.629, 21.801], [2.718, 0.378, 23.612], [9.617, 7.558, 19.697], [6.822, 2.128, 23.19], [0.626, 5.585, 19.545], [8.295, 5.629, 21.802], [6.823, 9.128, 23.19], [2.031, 2.057, 17.861], [2.33, 9.068, 18.079], [10.128, 7.325, 16.452], [7.967, 7.378, 23.613], [5.527, 3.882, 23.561], [5.571, 2.132, 21.604], [3.223, 3.825, 17.997], [1.573, 9.127, 23.191], [6.892, 3.904, 19.767], [1.72, 3.882, 19.571], [1.573, 5.628, 23.192], [4.159, 7.379, 22.091], [1.698, 0.403, 19.747], [10.404, 9.108, 14.366], [1.572, 2.128, 23.19], [0.277, 0.382, 23.563], [4.544, 5.474, 17.944], [9.41, 3.879, 22.09], [9.409, 7.381, 22.09], [0.276, 7.384, 23.566], [0.322, 2.133, 21.606], [9.703, 3.834, 19.997], [9.613, 0.447, 19.807], [9.844, 2.691, 15.629], [5.754, 5.581, 19.532], [3.045, 9.128, 21.802], [1.934, 6.846, 15.418], [8.399, 3.952, 18.427], [7.968, 0.378, 23.612], [7.309, 7.18, 16.134], [8.645, 0.45, 17.852], [4.595, 2.231, 17.792], [2.717, 7.376, 23.614], [3.044, 2.131, 21.8], [4.537, 7.254, 19.89], [8.294, 9.13, 21.801], [3.224, 0.483, 18.263], [2.719, 3.878, 23.615], [10.206, 9.52, 17.702], [9.408, 0.38, 22.088], [9.869, 2.361, 17.768], [5.691, 2.193, 19.521], [7.492, 9.311, 17.654], [4.158, 0.38, 22.089], [5.526, 0.383, 23.562], [0.324, 5.634, 21.607], [8.295, 2.13, 21.8], [5.526, 7.382, 23.565], [8.616, 7.575, 17.782], [0.323, 9.132, 21.606], [7.393, 1.84, 18.549], [4.272, 7.692, 16.619], [6.823, 5.628, 23.191], [5.573, 9.132, 21.607], [4.506, 0.527, 19.828], [1.987, 5.674, 17.808], [7.969, 3.878, 23.614], [0.606, 2.124, 19.463], [0.296, 1.149, 14.781], [4.023, 5.99, 15.118], [5.904, 4.979, 14.829], [3.183, 0.474, 12.123], [9.928, 5.374, 17.951], [1.21, 8.907, 15.923], [6.035, 0.56, 14.935], [8.345, 1.246, 15.926], [3.906, 6.506, 12.408], [2.189, 4.773, 11.889], [8.167, 4.061, 16.397], [7.466, 6.031, 18.565], [3.711, 0.04, 16.347], [3.213, 1.587, 13.458], [7.461, 5.51, 15.384], [0.714, 5.829, 16.334], [5.779, 8.996, 15.807], [7.455, 1.368, 14.158], [4.218, 1.911, 15.298], [8.59, 0.25, 13.355], [4.809, 8.447, 10.97], [3.415, 3.95, 15.981]]}, "structure_after_r2SCAN": {"cell_angstrom": [10.5, 10.5, 29.0], "elements": "O Si Si O O Si Si O O Si O O Si O O O O O Si O O O O O O O O O Si O O Si O O O Si Si O O O Si O O O Si O O Si O O Si Si Si O Si O O O O Si O O Si Si Si O Si Si O O O O O O Hf O Hf Hf O O O O Hf Hf O Hf O O O O O O Hf Hf O O Hf Hf O O Hf O O Hf Hf O O O O Hf Hf O O Hf O O Hf O O O O O Hf O O Hf O Hf O Hf O O O O Hf O O O Hf O O O O Hf O Gd O Ti O Gd O O O O O O O O Ti Ti Gd Ti Gd O O O", "tags": "0111010000010110100011110101010100000000111101111010001110010101110110011122112221212211122212112211221222211112112111221212121112222212112211211111111111111111111111", "positions_angstrom": [[0.079, 10.281, 7.737], [8.734, 4.676, 12.7], [10.454, 0.44, 13.502], [0.956, 3.812, 9.917], [1.404, 2.57, 7.533], [6.845, 3.798, 9.005], [5.028, 10.358, 7.102], [2.867, 2.865, 5.423], [10.083, 4.404, 7.757], [9.795, 4.608, 6.146], [2.537, 8.238, 8.506], [7.349, 4.561, 11.878], [1.362, 2.436, 5.912], [0.493, 4.761, 15.074], [6.247, 2.473, 12.997], [9.0, 10.304, 5.578], [7.757, 7.005, 10.722], [5.268, 10.115, 8.681], [1.043, 3.939, 8.333], [8.203, 4.44, 5.794], [8.944, 9.086, 9.267], [10.008, 4.852, 11.768], [8.801, 3.318, 13.654], [2.344, 0.78, 10.284], [4.459, 1.349, 6.798], [5.433, 8.144, 13.654], [0.972, 0.906, 5.522], [7.036, 7.5, 8.55], [0.024, 10.211, 6.1], [0.942, 6.527, 10.219], [4.045, 9.175, 6.569], [6.153, 3.481, 11.744], [6.815, 3.069, 7.577], [0.403, 8.743, 5.579], [2.076, 5.134, 7.938], [9.358, 0.05, 8.79], [3.682, 5.298, 8.16], [0.218, 3.483, 5.385], [10.279, 6.094, 5.696], [7.656, 1.917, 5.459], [7.234, 6.111, 9.417], [3.226, 9.379, 12.974], [8.674, 5.952, 13.687], [4.718, 4.223, 11.817], [0.621, 7.326, 6.319], [3.61, 5.544, 9.809], [4.828, 0.625, 11.221], [5.33, 9.929, 10.282], [6.895, 9.604, 10.562], [2.228, 7.192, 6.108], [4.324, 8.242, 12.465], [4.264, 2.882, 6.269], [7.805, 0.562, 6.323], [8.265, 0.832, 7.868], [0.899, 0.154, 10.538], [6.435, 2.836, 10.244], [8.17, 4.773, 9.231], [6.435, 10.212, 6.319], [4.238, 3.925, 7.527], [3.62, 5.334, 11.4], [4.31, 6.599, 7.407], [0.836, 9.077, 10.18], [3.308, 7.849, 7.117], [0.857, 5.073, 10.947], [1.117, 7.801, 9.209], [10.031, 0.877, 9.991], [7.058, 3.302, 6.007], [7.642, 8.389, 9.828], [5.902, 5.174, 9.125], [5.545, 3.432, 5.39], [0.199, 7.421, 7.903], [0.887, 0.385, 12.148], [1.92, 7.727, 19.372], [4.594, 4.274, 19.489], [4.401, 4.311, 21.683], [0.519, 4.314, 23.158], [3.498, 7.655, 18.02], [0.916, 9.582, 19.123], [5.817, 6.066, 21.2], [3.287, 6.061, 21.395], [2.961, 0.81, 23.206], [9.862, 7.935, 19.342], [7.065, 2.56, 22.784], [0.81, 6.022, 19.141], [8.538, 6.062, 21.396], [7.066, 9.56, 22.784], [2.209, 2.514, 17.532], [2.588, 9.494, 17.763], [10.452, 7.802, 16.169], [8.21, 7.81, 23.208], [5.77, 4.314, 23.156], [5.814, 2.564, 21.198], [3.393, 4.227, 17.65], [1.816, 9.559, 22.785], [7.064, 4.289, 19.386], [1.92, 4.339, 19.188], [1.816, 6.06, 22.786], [4.402, 7.812, 21.685], [1.928, 0.847, 19.364], [10.752, 9.608, 14.283], [1.816, 2.56, 22.784], [0.52, 0.814, 23.157], [4.74, 5.912, 17.497], [9.653, 4.311, 21.684], [9.652, 7.813, 21.684], [0.519, 7.816, 23.16], [0.565, 2.565, 21.2], [9.934, 4.266, 19.626], [9.85, 0.876, 19.484], [10.027, 3.097, 15.363], [5.946, 5.97, 19.131], [3.288, 9.56, 21.396], [2.178, 7.16, 14.929], [8.597, 4.324, 18.128], [8.211, 0.81, 23.206], [7.552, 7.429, 15.858], [8.891, 0.773, 17.562], [4.779, 2.627, 17.411], [2.96, 7.808, 23.208], [3.287, 2.563, 21.395], [4.774, 7.653, 19.501], [8.538, 9.562, 21.396], [3.403, 0.934, 17.874], [2.962, 4.31, 23.209], [10.468, 9.986, 17.413], [9.651, 0.812, 21.682], [10.065, 2.755, 17.451], [5.894, 2.584, 19.121], [7.781, 9.616, 17.337], [4.401, 0.812, 21.683], [5.769, 0.815, 23.156], [0.567, 6.066, 21.201], [8.538, 2.562, 21.394], [5.769, 7.814, 23.159], [8.922, 7.897, 17.459], [0.566, 9.564, 21.2], [7.606, 2.175, 18.237], [4.338, 8.208, 16.265], [7.066, 6.06, 22.785], [5.816, 9.564, 21.201], [4.703, 0.951, 19.438], [2.184, 6.111, 17.411], [8.212, 4.31, 23.208], [0.825, 2.557, 19.103], [0.498, 1.729, 14.355], [4.24, 6.252, 14.961], [6.07, 5.103, 14.606], [3.148, 0.592, 12.01], [10.068, 5.8, 17.582], [2.026, 9.356, 15.384], [6.284, 0.762, 14.81], [8.616, 1.526, 15.643], [3.877, 6.648, 12.373], [2.147, 4.897, 11.911], [8.321, 4.322, 16.132], [7.678, 6.405, 18.251], [3.631, 0.548, 15.904], [3.251, 1.881, 13.159], [7.611, 5.737, 15.135], [0.916, 6.294, 15.909], [6.145, 9.188, 15.508], [7.685, 1.586, 13.977], [4.484, 2.344, 14.862], [8.859, 0.556, 13.073], [4.623, 8.576, 10.891], [3.511, 4.267, 15.65]]}, "run_times": ["melt and quench of 2 cells with the learned potential PET-MAD, 64 runs (166 atoms): 3,699 to 5,642 s each on 4 vCPUs (AMD EPYC).", "r²SCAN relaxation in VASP, 128 runs (166 atoms): 1,316 to 18,866 s each on 16 vCPUs (AMD EPYC, Intel Xeon).", "HSE06 single point in VASP, 4 runs (166 atoms): 1,279 to 2,992 s each on 16 vCPUs (AMD EPYC, Intel Xeon)."]}